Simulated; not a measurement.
{"formula": "La2ZnZrO6", "space_group": "R-3", "property": "band gap under pressure", "method": {"name": "r²SCAN, from cells of slightly less and more volume with the shape and atoms relaxed, at 0 K", "program": "dft", "known_error": "In our tests of r²SCAN on nine mostly stiff crystals without moments, the gap's dE/d ln V was on average 1.0 eV from the measured one and its dE/dP 7 meV per GPa, though a soft crystal's error per GPa can be many times that."}, "notes": ["The remaining notes are on the crystal's structure and ground state.", "The gap in r²SCAN is typically 20 to 30% too narrow, by our tests."], "caution": "Some of these results are doubtful; see the notes after them.", "values": {"gap_slope_with_pressure_meV_per_GPa": -16.1, "gap_slope_with_log_volume_eV": 2.47, "least_direct_gap_slope_with_log_volume_eV": 2.47, "hydrostatic_bulk_modulus_GPa": 153}, "structure": {"cell": {"a": 5.782, "c": 13.79}, "sites": [["La", "6c", 0, 0, 0.2462], ["Zn", "3a", 0, 0, 0], ["Zr", "3b", 0, 0, 0.5], ["O", "18f", 0.0015, 0.4097, 0.2493]], "relaxed_in": "r²SCAN", "starting_structure": "a calculated one from the Alexandria database"}, "ground_state": {"method": "r²SCAN", "program": "dft", "energy_above_hull_meV_per_atom": 57, "band_gap_eV": 4.28, "magnetic_order": "none"}, "notes_on_the_results": {"notes": ["With 2% less and more volume (steps of 0.02 in ln V), and the shape and atoms relaxed, the pressure changes by +3.21 and −2.92 GPa, which is a bulk modulus of 153 GPa. Each 1% of volume changes a by 0.26% and c by 0.47%.", "The r²SCAN gap changes by −52 meV when squeezed and by +47 meV when stretched, so dE/d ln V is 2.47 eV and dE/dP is −16.1 meV per GPa.", "The gap stays direct, so the least direct gap has nearly the same slope.", "A small strain leads to a lower energy, so the structure may be unstable, and these results are for it with its symmetry kept."]}, "run_times": {"this_property": ["r²SCAN relaxation in a fixed cell, 5 runs (10 atoms, 7×7×7 k-mesh): from 7 s (4 steps) to 8 s (2 steps) on 16 vCPUs (AMD EPYC), summing to 37 s.", "r²SCAN single point with band energies, 3 runs (10 atoms, 4×4×4 k-mesh, bands at 44 k-points): 8 s each on 4 vCPUs (AMD EPYC), summing to 24 s.", "Together these used 11 vCPU-minutes."]}}